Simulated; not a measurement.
{"what": "the O 1s, Ga 2p and Si 2p XPS lines at a defect", "defect": "interstitial H", "place": "3.6 Å into the amorphous SiO₂ from interface 2, the N face, (000-1), of GaN under SiO₂", "stack": "SiO₂ on the polar faces of GaN", "series": ["XPS lines: interstitial H in a stack of SiO₂ on the polar faces of GaN, by its depth at interface 2, the N face, (000-1), of GaN under SiO₂"], "model": "The clean cell has 266 atoms and is 11.5 × 11.5 Å in the plane. It repeats 12 Å of GaN and 13 Å of amorphous SiO₂, with no vacuum. In the plane the GaN has r²SCAN's lattice constant (a = 3.184 Å). The film is one small, fully bonded network of about 2.3 g/cm³, which stands in for the glass. Interface 1 has 12 Ga–O bonds to the film. Interface 2 has seven N–Si and four N–Ga bonds to the film, with four Ga atoms in the film beside it. Both faces' bonding was chosen by counting electrons, to fill every bond and to offset the crystal's polarisation. The cell has one threefold Ga atom and three threefold O atoms. The cell is one of 48 networks that were annealed by switching bonds under a model of springs, with six H atoms on chosen sorts of site. The learned potential PET-MAD relaxed the lowest, and r²SCAN chose among eight for a low energy, a clean gap, a small field in the channel and a usual density. The cell was aged until 47 anneals and pushes with PET-MAD proposed nothing that r²SCAN put 0.01 eV lower. r²SCAN then relaxed its atoms and its period. A real interface has many local structures, and this is only one.", "method": "XPS binding energies by ΔSCF in VASP 6.6.1, with plane waves to 420 eV and PAW potentials, in the screened hybrid HSE06, the meta-GGA r²SCAN and the GGA PBEsol, each self-consistent. A binding energy is the total energy with one core electron taken from one atom, less the ground state's, with the atoms held. The valence electrons relax about the hole. The hole is spherical and has no spin, and the other core electrons are frozen, so there are no multiplets, spin–orbit splittings, satellites or widths. The structures were relaxed beforehand in our DFT code's HSE06. The runs have the one k-point (¼, ¼, ¼). The electron leaves the cell, and the hole's periodic images are removed by this study's own solution of Komsa and Pasquarello's model, with the layers' calculated optical permittivities. That leaves a lone hole at its nearest interface, with the thick layer on each side going on for ever, and with any layer of under 8.5 Å between them as it is. No layer has free carriers. The defect has the lowest form that a search found near its site, from starts that were built by rule or proposed by learned potentials. It's named as it was built, and its bonds show what it became. Only a few of the added and near atoms have a hole. Most near ones were picked for a bond to an added atom or for the largest change of their potential in our DFT code, so they aren't typical. Each charge has the spin that a search for lower electronic states found in our DFT code, and keeps it with the hole. Of the charges that stayed at the defect, those given are up to three that HSE06 has lowest as the Fermi level crosses the gap of GaN, with the one at its top, and the neutral one of a bare O vacancy. None under −4 was tried, and those over +4 only for some impurities and added protons. The defect's own images are removed by that model too, with static permittivities, and its cell is lined up with the clean stack at the far atoms. The PAW files are Ga_d, H, N, O and Si_GW. VASP's warning from BRMIX comes once, as a charged cell's run starts from neutral atoms' densities, and is harmless there. Where mixing didn't settle, a run went on by direct minimisation, and any error from FEXCP is that first try's.", "known_errors": "Against measurements, this study's HSE06 values (r²SCAN's at metals) were off on average by 0.32 eV (28.4%) in 55 shifts of atoms at interfaces or defects (with the right sign in 50 of the 51 of 0.3 eV or more), 0.33 eV (12.1%) in 16 shifts between layers (with the right sign in 16 of the 16 of 0.3 eV or more) and 0.42 eV (42% of a typical shift of 1 eV) in 38 lines counted from another element's or from a metal's Fermi level. Our marks are 25% with nine right signs in ten for each of the first two groups, and 0.5 eV for the third. By those, the first misses. Without GeO₂'s values, whose miss led us to change Ge's PAW file, the first group was 0.29 eV (26.6%) off, and the first misses. 49 more measured values have no calculated one. A measured peak's assignment to a bonding is itself often inferred, and some were measured on another shell, as Ga's and Ge's 3d. Of the shifts in the first two groups, O's 12 were 0.50 eV (32.1%) off; Ga's 6 were 0.39 eV (55%) off, too small; Si's 36 were 0.20 eV (10.8%) off. As a test of the frozen core, HSE06's shifts between gas molecules were set against all-electron ΔSCF in PySCF: O 1s was, on average over 15 shifts, 0.02 eV (1%) off; Ga 2p was, on average over 2 shifts, 0.08 eV (5%) too large; Si 2p was, on average over 5 shifts, 0.26 eV (12%) too large. In r²SCAN, a cell of twice the area moved six shifts in three clean stacks by up to 0.04 eV (4% of a shift of 1 eV), and a 4 × 4 mesh of k-points by up to 0.01. A shift between two layers includes this model's interface dipole. Its error can only be judged from the band offsets, which have the functional's own error too. In our DFT code's HSE06 its barrier for holes from GaN into amorphous SiO₂, at its (0001) face, is 1.16 eV (53%) under the median of 4 laboratories' measurements, which span 1.4 eV. In our DFT code's HSE06 its barrier for holes from GaN into amorphous SiO₂, at its (000-1) face, is 1.60 eV (60%) under the median of 2 laboratories' measurements, which span 1.1 eV. Over this study's defects the size checks average 0.02, 0.03 and 0.07 eV at charges 0, ±1 and ±2 (about 9, 3 and 6% of the initial-state changes), though far-reaching forms have none. At ±3 and ±4, where few have one, the correction for the defect's images averages 0.4 eV (25%). No higher charge has one, so those are the least sure. ", "notes": ["With the defect in charge −1, Ga157 lies 1.6 Å from its own site in the clean stack."], "conventions": "A shift is positive where the binding energy is higher, and counts from a layer's mean line in the clean stack: O 1s and Si 2p from that of the amorphous SiO₂ and Ga 2p from that of the GaN. A mean line is that of the layer's regular inner atoms, with their mean initial state and the mean screening of up to three of them. A shift's initial-state part is that of the core's Kohn–Sham level in the ground state, and its final-state part is the rest, which comes from how the hole is screened. Each binding energy is calculated as a difference from the same line in a gas, and put on an absolute scale by the measured O 1s at 539.9 eV in H₂O (as given in Huang, J. Chem. Theory Comput., 20, 7990, 2024) and Si 2p at 107.3 eV in SiH₄ (as given in Ozaki, arXiv:1607.05544, 2016). A shift uses no measured value. The valence edge of GaN is its bulk's, at the layer's middle in the clean stack, in each functional's own bands, and a crystal's includes spin–orbit coupling. Its distance from this cell's last filled level is our DFT code's, with r²SCAN's for PBEsol. A measurement from the Fermi level is higher by that level's height over the edge. An IAO charge is an atom's charge in our DFT code's intrinsic atomic orbitals, in HSE06, without the hole. Atoms keep their numbers in the clean stack. A depth counts from the plane that divides two layers, which an interface's own atoms can lie on either side of. Interface 1 is the Ga face, (0001), of GaN under SiO₂. Interface 2 is the N face, (000-1), of GaN under SiO₂. Added atoms follow the last. A change is an atom's binding energy with the defect, less its own in the clean stack. Places in Å count from the defect's centre, with z across the layers. In the model of the images the defect is three Gaussian charges of either sign, at that centre and 4 Å above and below it, which add up to its own and are fitted to the far atoms' levels. A size check is what a cell of twice the area, relaxed again, would add to a line's initial-state part, going by the potential at that atom in our DFT code's HSE06. The values don't include it.", "mean_lines_of_the_clean_stack": [{"line": "Ga 2p", "layer": "GaN", "inner_atoms": 45, "of_which_a_hole_counts_in_the_mean": 1, "shift_eV": "the zero", "Ga 2p binding energy from the valence edge of GaN, less that of gaseous GaCl₃ from the vacuum, eV": {"HSE06": -11.11, "r²SCAN": -10.52, "PBEsol": -10.16}, "standard_deviation_of_their_initial_state_shifts_in_PBEsol_eV": 0.11, "slope_of_the_layer's_initial_state_shifts_along_z_in_PBEsol_eV_per_nm": -0.02, "part of the line that is screening by the other layers, in the continuum model, eV": 0.05}, {"line": "Si 2p", "layer": "amorphous SiO₂", "inner_atoms": 19, "of_which_a_hole_counts_in_the_mean": 3, "shift_eV": "the zero", "Si 2p binding energy from the valence edge of GaN, eV": {"HSE06": 100.65, "r²SCAN": 101.21, "PBEsol": 101.28}, "standard_deviation_of_their_initial_state_shifts_in_PBEsol_eV": 0.14, "slope_of_the_layer's_initial_state_shifts_along_z_in_PBEsol_eV_per_nm": 0.08, "part of the line that is screening by the other layers, in the continuum model, eV": -0.13}, {"line": "O 1s", "layer": "amorphous SiO₂", "inner_atoms": 36, "of_which_a_hole_counts_in_the_mean": 3, "shift_eV": "the zero", "O 1s binding energy from the valence edge of GaN, eV": {"HSE06": 529.62, "r²SCAN": 530.25, "PBEsol": 530.56}, "standard_deviation_of_their_initial_state_shifts_in_PBEsol_eV": 0.16, "slope_of_the_layer's_initial_state_shifts_along_z_in_PBEsol_eV_per_nm": 0.08, "part of the line that is screening by the other layers, in the continuum model, eV": -0.13}], "the_same_atoms_in_the_clean_stack": [{"atom": "O158", "place": "2.8 Å into the amorphous SiO₂ from interface 2", "bonds_angstrom": {"Si186": 1.596, "Ga157": 1.792}, "bond_angles_degrees": [108], "iao_charge": -0.87, "O 1s shift, eV": {"HSE06": -1.6, "r²SCAN": -1.61, "PBEsol": -1.51}, "parts_of_PBEsol's_shift_eV": {"initial_state": -0.73, "final_state": -0.78}}, {"atom": "Ga157", "place": "1.4 Å into the amorphous SiO₂ from interface 2", "bonds_angstrom": {"O160": 1.783, "O158": 1.792, "O159": 1.82, "N12": 2.064}, "iao_charge": 1.11, "Ga 2p shift, eV": {"HSE06": -0.18, "r²SCAN": -0.19, "PBEsol": -0.17}, "parts_of_PBEsol's_shift_eV": {"initial_state": -0.94, "final_state": 0.77}}, {"atom": "Si186", "place": "2.4 Å into the amorphous SiO₂ from interface 2", "bonds_angstrom": {"O158": 1.596, "O244": 1.601, "O171": 1.623, "O213": 1.669}, "iao_charge": 1.78, "Si 2p shift, eV": {"HSE06": -0.96, "r²SCAN": -0.95, "PBEsol": -0.89}, "parts_of_PBEsol's_shift_eV": {"initial_state": -0.57, "final_state": -0.32}}], "with_the_defect": [{"charge": "+1", "net_spin_moment_mu_B": 0, "Fermi levels at which our DFT code's HSE06 has it lowest of the charges that stayed at the defect, in eV over the valence edge of GaN where that layer comes nearest, in a gap of 3.21 eV": [0.0, 3.15], "place": "3.6 Å into the amorphous SiO₂ from interface 2", "new_bonds_angstrom": {"O158–H267": 0.98}, "atoms_with_a_hole": [{"atom": "O158", "which": "bonded to the added H", "place": "2.9 Å into the amorphous SiO₂ from interface 2", "bonds_angstrom": {"H267": 0.981, "Si186": 1.681, "Ga157": 1.917}, "bond_angles_degrees": [106, 118, 124], "iao_charge": -0.73, "O 1s shift, eV": {"HSE06": 2.0, "r²SCAN": 1.95, "PBEsol": 1.85}, "parts_of_PBEsol's_shift_eV": {"initial_state": 2.19, "final_state": -0.34}, "change_eV": {"HSE06": 3.6, "r²SCAN": 3.55, "PBEsol": 3.36}, "parts_of_PBEsol's_change_eV": {"initial_state": 2.92, "final_state": 0.44}, "size_check_eV": -0.01}, {"atom": "Ga157", "which": "2.5 Å from the defect's centre", "place": "1.2 Å into the amorphous SiO₂ from interface 2", "bonds_angstrom": {"O160": 1.777, "O159": 1.802, "O158": 1.917, "N12": 1.966}, "iao_charge": 1.11, "Ga 2p shift, eV": {"HSE06": 1.14, "r²SCAN": 1.1, "PBEsol": 1.05}, "parts_of_PBEsol's_shift_eV": {"initial_state": 0.34, "final_state": 0.71}, "change_eV": {"HSE06": 1.32, "r²SCAN": 1.29, "PBEsol": 1.22}, "parts_of_PBEsol's_change_eV": {"initial_state": 1.28, "final_state": -0.06}, "size_check_eV": -0.02}, {"atom": "Si186", "which": "2.4 Å from the defect's centre", "place": "2.4 Å into the amorphous SiO₂ from interface 2", "bonds_angstrom": {"O244": 1.578, "O171": 1.594, "O213": 1.645, "O158": 1.681}, "iao_charge": 1.8, "Si 2p shift, eV": {"HSE06": 0.71, "r²SCAN": 0.68, "PBEsol": 0.67}, "parts_of_PBEsol's_shift_eV": {"initial_state": 0.97, "final_state": -0.3}, "change_eV": {"HSE06": 1.68, "r²SCAN": 1.63, "PBEsol": 1.56}, "parts_of_PBEsol's_change_eV": {"initial_state": 1.55, "final_state": 0.01}, "size_check_eV": 0.0}], "near_atoms_angstrom": {"H267": [0.0, 0.0, 0.0], "O158": [0.32, 0.57, 0.73], "O236": [-0.78, -0.74, -1.42], "Si186": [-0.41, 2.01, 1.19], "Ga157": [0.86, -0.28, 2.36], "Si183": [-2.01, -1.56, -0.64], "Si190": [-0.4, 0.39, -2.6], "O249": [-1.58, -1.98, 0.87], "O231": [1.13, 0.84, -2.4], "O160": [0.88, -1.97, 1.83], "O244": [-1.28, 2.57, 0.0], "O213": [-1.46, 1.38, 2.28], "O234": [-1.31, 1.71, -2.42], "O212": [-3.21, -0.5, -0.54], "O159": [2.57, 0.28, 2.24], "O171": [0.8, 2.73, 1.95], "O217": [3.28, 0.1, -1.24]}, "PBEsol's initial-state changes of the near atoms' lines, with no hole, eV": {"O158 1s": 2.92, "O236 1s": 1.37, "Si186 2p": 1.55, "Ga157 2p": 1.28, "Si183 2p": 0.83, "Si190 2p": 0.87, "O249 1s": 0.77, "O231 1s": 0.78, "O160 1s": 0.82, "O244 1s": 1.09, "O213 1s": 1.03, "O234 1s": 0.78, "O212 1s": 0.7, "O159 1s": 0.69, "O171 1s": 0.88, "O217 1s": 0.51}}, {"charge": "−1", "net_spin_moment_mu_B": 0, "Fermi levels at which our DFT code's HSE06 has it lowest of the charges that stayed at the defect, in eV over the valence edge of GaN where that layer comes nearest, in a gap of 3.21 eV": [3.15, 3.21], "place": "4.0 Å into the amorphous SiO₂ from interface 2", "new_bonds_angstrom": {"Ga157–H267": 1.54}, "broken_bonds_angstrom": {"N12–Ga157": 4.05}, "atoms_with_a_hole": [{"atom": "O158", "which": "2.9 Å from the defect's centre", "place": "3.2 Å into the amorphous SiO₂ from interface 2", "bonds_angstrom": {"Si186": 1.583, "Ga157": 1.812}, "bond_angles_degrees": [133], "iao_charge": -0.9, "O 1s shift, eV": {"HSE06": -2.33, "r²SCAN": -2.29, "PBEsol": -2.18}, "parts_of_PBEsol's_shift_eV": {"initial_state": -1.56, "final_state": -0.62}, "change_eV": {"HSE06": -0.73, "r²SCAN": -0.68, "PBEsol": -0.67}, "parts_of_PBEsol's_change_eV": {"initial_state": -0.83, "final_state": 0.16}, "size_check_eV": -0.01}, {"atom": "Ga157", "which": "bonded to the added H", "place": "2.8 Å into the amorphous SiO₂ from interface 2", "bonds_angstrom": {"H267": 1.538, "O158": 1.812, "O159": 1.866, "O160": 1.868}, "iao_charge": 0.91, "Ga 2p shift, eV": {"HSE06": -1.36, "r²SCAN": -1.29, "PBEsol": -1.23}, "parts_of_PBEsol's_shift_eV": {"initial_state": -2.15, "final_state": 0.92}, "change_eV": {"HSE06": -1.18, "r²SCAN": -1.1, "PBEsol": -1.06}, "parts_of_PBEsol's_change_eV": {"initial_state": -1.21, "final_state": 0.15}, "size_check_eV": 0.0}, {"atom": "Si186", "which": "4.4 Å from the defect's centre", "place": "2.4 Å into the amorphous SiO₂ from interface 2", "bonds_angstrom": {"O158": 1.583, "O171": 1.624, "O244": 1.634, "O213": 1.662}, "iao_charge": 1.79, "Si 2p shift, eV": {"HSE06": -1.53, "r²SCAN": -1.51, "PBEsol": -1.43}, "parts_of_PBEsol's_shift_eV": {"initial_state": -1.13, "final_state": -0.3}, "change_eV": {"HSE06": -0.57, "r²SCAN": -0.55, "PBEsol": -0.54}, "parts_of_PBEsol's_change_eV": {"initial_state": -0.55, "final_state": 0.01}, "size_check_eV": -0.04}], "near_atoms_angstrom": {"H267": [0.0, 0.0, 0.0], "Ga157": [-0.4, 0.93, 1.16], "O217": [1.63, 1.84, -0.9], "O160": [-0.99, -0.19, 2.54], "O158": [-1.54, 2.28, 0.75], "O240": [2.91, -0.35, 0.25], "O236": [-2.6, 0.67, -1.25], "O159": [0.8, 1.81, 2.28], "Si187": [2.87, 0.81, -0.86], "O231": [-0.58, 2.33, -2.09], "O255": [1.75, -0.66, 2.61], "O257": [1.97, -2.66, -0.77], "Si194": [1.0, 2.48, -2.25], "Si206": [-0.9, -1.68, 2.96], "O221": [2.79, -0.1, -2.2], "O249": [-3.32, -0.39, 1.24], "Si190": [-2.15, 1.95, -2.16], "Si186": [-2.12, 3.5, 1.58]}, "PBEsol's initial-state changes of the near atoms' lines, with no hole, eV": {"Ga157 2p": -1.21, "O217 1s": -0.27, "O160 1s": -0.82, "O158 1s": -0.83, "O240 1s": -0.26, "O236 1s": -0.37, "O159 1s": -0.96, "Si187 2p": -0.24, "O231 1s": -0.34, "O255 1s": -0.55, "O257 1s": -0.3, "Si194 2p": -0.29, "Si206 2p": -0.55, "O221 1s": -0.26, "O249 1s": -0.42, "Si190 2p": -0.32}}], "agreement_of_the_functionals_on_the_changes": {"margin": 0.1, "all methods": {"on_each_atom's_sign": {"agree": 6, "disagree": 0}, "on_each_pair's_order": {"agree": 15, "disagree": 0}}, "r²SCAN against HSE06": {"on_each_atom's_sign": {"agree": 6, "disagree": 0}, "on_each_pair's_order": {"agree": 15, "disagree": 0}, "mean_difference": 0.00333, "mean_absolute_difference_as_percent_of_the_mean_size": 3.1, "mean_absolute_difference_in_changes_between_atoms_as_percent_of_their_mean_size": 3.0}, "PBEsol against HSE06": {"on_each_atom's_sign": {"agree": 6, "disagree": 0}, "on_each_pair's_order": {"agree": 15, "disagree": 0}, "mean_difference": -0.0417, "mean_absolute_difference_as_percent_of_the_mean_size": 7.4, "mean_absolute_difference_in_changes_between_atoms_as_percent_of_their_mean_size": 7.5}}, "median minutes for one hole on 32 CPUs, with each functional starting from the last one's orbitals": {"PBEsol": 6.2, "r²SCAN": 6.4, "HSE06": 51.3}, "run_times": ["single points of the ground state in VASP, in PBEsol, then r²SCAN, then HSE06, 3 runs (266 to 267 atoms): 2,933 to 4,541 s each on 32 vCPUs (AMD EPYC, Intel Xeon).", "single points with a core hole in VASP, in PBEsol, then r²SCAN, then HSE06, 16 runs (266 to 267 atoms): 2,601 to 5,463 s each on 32 vCPUs (AMD EPYC, Intel Xeon)."]}